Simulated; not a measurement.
{"formula": "Ag2AsS2", "space_group": "Pc", "property": "elastic stiffness", "method": {"name": "r²SCAN, from the stresses under strains of about 1% with the atoms relaxed, at 0 K", "program": "dft", "known_error": "In our tests of r²SCAN on semiconductors and insulators without moments, the bulk modulus was typically 6% from the measured one (167 crystals), and the shear modulus 4%, mostly too high (57)."}, "notes": ["The constants are the independent ones, in Voigt's notation, with x along a and y in the plane of a and b.", "The first three moduli are a polycrystal's, as Hill's means of Reuss's and Voigt's bounds, and they give the sound speeds and the Debye temperature. The hydrostatic bulk modulus is a single crystal's, in the limit of zero pressure. The minimum conductivity is Cahill's estimate of what vibrations alone would carry in the same solid fully disordered, at high temperature, and isn't the crystal's.", "An elastically stable crystal can still have unstable vibrations.", "The remaining notes are on the crystal's structure and ground state.", "r²SCAN puts Cu's and Ag's filled d levels too high, so such a compound's gap is typically 0.6 to 1.1 eV too narrow, and can close."], "caution": "The crystal's structure or ground state is in some doubt; see the notes after the results.", "values": {"bulk_modulus_GPa": 45.3, "shear_modulus_GPa": 14.1, "young_modulus_GPa": 38.3, "poisson_ratio": 0.36, "elastically_stable": true, "elastic_constants_GPa": {"C11": 61.6, "C12": 39.6, "C13": 32.9, "C22": 72.0, "C23": 36.1, "C33": 59.8, "C44": 15.8, "C55": 12.0, "C66": 16.5, "C15": 1.8, "C25": -2.7, "C35": -1.9, "C46": -4.5}, "density_g_per_cm3": 5.48, "hydrostatic_bulk_modulus_GPa": 44.9, "bulk_modulus_bounds_GPa": [44.9, 45.6], "shear_modulus_bounds_GPa": [13.6, 14.5], "universal_anisotropy_index": 0.33, "bulk_over_shear_modulus": 3.21, "young_moduli_along_x_y_z_GPa": [34.7, 40.6, 37.2], "linear_compressibilities_along_x_y_z_per_TPa": [8.1, 4.75, 9.44], "longitudinal_sound_speed_km_per_s": 3.42, "transverse_sound_speed_km_per_s": 1.6, "mean_sound_speed_km_per_s": 1.8, "debye_temperature_K": 193, "minimum_lattice_thermal_conductivity_W_per_m_K": 0.48}, "measured": ["Measured: density 5.61 g/cm³ (dervillite)."], "structure": {"cell": {"a": 9.696, "b": 13.013, "c": 6.9, "beta": 99.29}, "sites": [["Ag", "2a", 0, 0.0013, 0], ["Ag", "2a", 0.1115, 0.1751, 0.7538], ["Ag", "2a", 0.1196, 0.2949, 0.1501], ["Ag", "2a", 0.1992, 0.4038, 0.5623], ["Ag", "2a", 0.3992, 0.0985, 0.2596], ["Ag", "2a", 0.5134, 0.3932, 0.4696], ["Ag", "2a", 0.7296, 0.1047, 0.7399], ["Ag", "2a", 0.8515, 0.4074, 0.97], ["As", "2a", 0.4643, 0.333, 0.0205], ["As", "2a", 0.4721, 0.1879, 0.7784], ["As", "2a", 0.7769, 0.1836, 0.1931], ["As", "2a", 0.7869, 0.3247, 0.4446], ["S", "2a", 0.0055, 0.1317, 0.2518], ["S", "2a", 0.248, 0.4005, 0.941], ["S", "2a", 0.3199, 0.0794, 0.8894], ["S", "2a", 0.3509, 0.2451, 0.4926], ["S", "2a", 0.5867, 0.4355, 0.8529], ["S", "2a", 0.6731, 0.0683, 0.3592], ["S", "2a", 0.8875, 0.2568, 0.7314], ["S", "2a", 0.9542, 0.4202, 0.3392]], "relaxed_in": "r²SCAN", "starting_structure": "a measured one from the Crystallography Open Database"}, "ground_state": {"method": "r²SCAN", "program": "dft", "energy_above_hull_meV_per_atom": 0, "magnetic_order": "none"}, "notes_on_the_results": {"notes": ["The remaining notes are on the crystal's structure and ground state.", "The crystal's relaxation moved far from the starting structure."]}, "run_times": {"this_property": ["r²SCAN relaxation in a fixed cell for the elastic constants, 9 runs (40 atoms, 60 k-points): from 2.0 min (3 steps) to 6.7 min (7 steps) on 16 vCPUs (AMD EPYC), summing to 43 min.", "r²SCAN single point for the elastic constants (40 atoms, 60 k-points): 48 s on 16 vCPUs (AMD EPYC).", "Together these used 12 vCPU-hours."]}}